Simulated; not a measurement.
{"formula": "C8H24Cl2CuN4O8", "space_group": "P-1", "property": "effective masses", "method": {"name": "r²SCAN+rVV10 without spin–orbit coupling or phonons, as the bare bands' conductivity masses, averaged over each edge's carriers at 300 K", "program": "The DFT code and BoltzTraP2 26.3.1"}, "notes": ["A carrier's mass is the harmonic mean over directions.", "The distance to the next band is the least at one k-point, among the states within 0.1 eV of the edge.", "A density-of-states mass is that of one band with both spins which would hold as many carriers.", "The moments are held in their order, which a real crystal may have lost at 300 K. Another order, even of nearly the same energy, can halve or double a heavy mass.", "Values are capped at 50 mₑ. A heavier mass is only rough, and the interpolation's noise can make it far too light.", "Coordinates of k are in the reciprocal axes of the conventional cell.", "The remaining notes are on the crystal's structure and ground state.", "Without a U, the gap in r²SCAN+rVV10 of a compound with moments on an open d shell can be several times too narrow.", "r²SCAN+rVV10 can choose the wrong magnetic order, or give one to a crystal that really has none."], "caution": "Some of these results are doubtful; see the notes after them.", "structure": {"cell": {"a": 7.574, "b": 7.824, "c": 8.061, "alpha": 117.41, "beta": 95.97, "gamma": 104.49}, "sites": [["N", "2i", 0.1455, 0.2204, 0.2882], ["N", "2i", 0.2089, 0.0811, 0.8953], ["H", "2i", 0.0505, 0.3211, 0.5448], ["H", "2i", 0.0778, 0.672, 0.6487], ["H", "2i", 0.0893, 0.0606, 0.6404], ["H", "2i", 0.1648, 0.4768, 0.2561], ["H", "2i", 0.2004, -0.0084, 0.3349], ["H", "2i", 0.2555, 0.2337, 0.9424], ["H", "2i", 0.271, 0.9546, 0.6209], ["H", "2i", 0.3082, 0.532, 0.4774], ["H", "2i", 0.3205, 0.048, 0.9396], ["H", "2i", 0.3358, 0.2483, 0.5188], ["H", "2i", 0.3744, 0.4132, 0.2585], ["H", "2i", 0.3871, 0.1348, 0.2888], ["Cu", "1a", 0, 0, 0], ["C", "2i", 0.0083, 0.761, 0.6122], ["C", "2i", 0.1499, 0.9694, 0.6822], ["C", "2i", 0.2542, 0.4232, 0.3215], ["C", "2i", 0.2746, 0.1441, 0.3631], ["O", "2i", 0.1139, 0.7109, 0.997], ["O", "2i", 0.2467, 0.4481, 0.8641], ["O", "2i", 0.3856, 0.764, 0.8816], ["O", "2i", 0.4071, 0.7456, 0.1684], ["Cl", "2i", 0.2886, 0.6668, 0.9795]], "relaxed_in": "r²SCAN+rVV10", "starting_structure": "a measured one from the Crystallography Open Database"}, "values": {"electron_mass_mₑ": 34, "electron_masses_by_direction_mₑ": {"at 11° from [011]": 16, "at 9° from a": 47, "at 7° from [01−1]": "over 50"}, "electron_density_of_states_mass_mₑ": 10, "effective_density_of_conduction_states_at_300_K_per_cm3": 7.9e+20, "conduction_bottom_at": "zone-boundary point k = (0.5, −0.5, 0)", "distance_to_the_next_conduction_band_of_its_spin_eV": 3.05, "distance_to_the_conduction_bottom_of_the_other_spin_eV": 3.09, "hole_mass_mₑ": 25, "hole_masses_by_direction_mₑ": {"at 16° from [011]": 11, "at 5° from a": "over 50", "at 10° from [01−1]": "over 50"}, "hole_density_of_states_mass_mₑ": 9.4, "effective_density_of_valence_states_at_300_K_per_cm3": 7.3e+20, "valence_top_at": "zone-boundary point k = (0.5, 0, 0)", "distance_to_the_next_valence_band_of_its_spin_eV": 1.33, "distance_to_the_valence_top_of_the_other_spin_eV": 0.94}, "ground_state": {"method": "r²SCAN+rVV10", "program": "dft", "energy_above_hull_meV_per_atom": 528, "magnetic_order": "ferromagnetic", "kind_of_order_is_decided_in_this_method": false}, "notes_on_the_results": {"notes": ["Electrons, whose edge lies at the zone-boundary point k = (0.5, −0.5, 0): 15.7 mₑ at 11° from [011], 46.6 at 9° from a and 530 at 7° from [01−1], with a harmonic mean of 34.4. Their density-of-states mass, that of one band with both spins which would hold as many carriers as all their valleys do, is 10.0 mₑ. At the edge's own wavevector, the next band of its spin lies 3.66 eV higher. Among the states within 0.1 eV of the edge, that vertical distance falls to about 3.05 eV. The other spin's edge lies about 3.09 eV higher.", "Holes, whose edge lies at the zone-boundary point k = (0.5, 0, 0): 11.1 mₑ at 16° from [011], 52 at 5° from a and 92 at 10° from [01−1], with a harmonic mean of 25.0. Their density-of-states mass, that of one band with both spins which would hold as many carriers as all their valleys do, is 9.42 mₑ. At the edge's own wavevector, the next band of its spin lies 1.42 eV lower. Among the states within 0.1 eV of the edge, that vertical distance falls to about 1.33 eV. The other spin's edge lies about 0.94 eV lower.", "The gap of these bands, 1.62 eV, is well under HSE06's, 3.64, but HSE06 can overstate the gaps of such compounds, so either may be the nearer.", "The remaining notes are on the crystal's structure and ground state.", "Its volume ends 9% smaller than in the measured structure from which it began. The calculation leaves out thermal and zero-point expansion.", "The magnetic order is undecided, since the lowest states are too close to rank with confidence. The spins lie 7.6 Å or more apart and hardly couple, so they would be paramagnetic at all but the lowest temperatures."], "on_the_method": {"known_error": "We have no test on magnets or on crystals of molecules or on bands as narrow as its electrons' and holes', whose masses depend strongly on the functional, and whose real carriers often hop as small polarons."}}, "run_times": {"this_property": ["r²SCAN+rVV10 single point with band energies, 5 runs (47 atoms, 100 k-points, spin-polarised): from 23 s (bands at 1 k-point) to 92 s (bands at 320 k-points) on 16 vCPUs (AMD EPYC), summing to 5.0 min.", "BoltzTraP2, band interpolation and Boltzmann transport (47 atoms, 2 bands, 137 irreducible k-points): 2 s on 4 vCPUs (AMD EPYC).", "Together these used 80 vCPU-minutes."]}}